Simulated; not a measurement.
{"formula": "Ba2Pt3CuSi4", "space_group": "P-4m2", "property": "relaxed structure and formation energy", "method": {"name": "r²SCAN", "program": "dft", "known_error": "On alloys and other crystals with few anions or none in our tests, it missed measured formation enthalpies by 0.05 eV per atom and volumes by 1.5% on average. Its competing phases and elements may have used any of our builds. Put on one zero, their energies agreed within 0.13 meV per atom in nine of ten, but about one magnetic run in fifty ended in another state."}, "notes": ["The values with spin–orbit coupling rest on a further run, with no atom moved. All the others leave it out.", "The hull is built from a list of measured and predicted phases of these elements, in the same method. Most of those were relaxed by a learned potential and then loosely by DFT, which in a few left the potential's cell as it was.", "In our tests the cohesive energies of 22 transition metals missed by 0.4 eV per atom on average, and a compound carries its elements' errors in proportion.", "The states at the Fermi level are averaged over about 0.1 eV.", "A label such as Pt1 counts that element's sites, in the structure's order.", "The formation energy is relative to bcc Ba, fcc Pt, fcc Cu and diamond Si.", "Our list of phases has no other structure of this formula, so none was compared."], "structure": {"cell": {"a": 4.394, "c": 10.125}, "sites": [["Ba", "2g", 0, 0.5, 0.2508], ["Pt", "1a", 0, 0, 0], ["Pt", "2g", 0, 0.5, 0.6149], ["Cu", "1b", 0.5, 0.5, 0], ["Si", "1c", 0.5, 0.5, 0.5], ["Si", "1d", 0, 0, 0.5], ["Si", "2g", 0, 0.5, 0.882]], "relaxed_in": "r²SCAN", "before_relaxation": {"source": "a guess, made by putting other elements into a known structure and scaling its cell", "space_group": "P-4m2", "cell": {"a": 4.361, "c": 10.202}, "sites": [["Ba", "2g", 0, 0.5, 0.2506], ["Pt", "1a", 0, 0, 0], ["Pt", "2g", 0, 0.5, 0.6222], ["Cu", "1b", 0.5, 0.5, 0], ["Si", "1c", 0.5, 0.5, 0.5], ["Si", "1d", 0, 0, 0.5], ["Si", "2g", 0, 0.5, 0.8738]]}}, "values": {"formation_energy_eV_per_atom": -0.724, "energy_above_hull_meV_per_atom": 142, "cohesive_energy_eV_per_atom": 5.09, "band_gap_eV": 0.0, "states_at_fermi_level_per_eV_per_atom": 0.53, "unenhanced_sommerfeld_coefficient_mJ_per_K2_per_mol_of_atoms": 1.26, "density_g_per_cm3": 8.8, "volume_Å3_per_atom": 19.54, "magnetic_order": "none", "formation_energy_with_spin_orbit_eV_per_atom": -0.715, "band_gap_with_spin_orbit_eV": 0.0, "states_at_fermi_level_with_spin_orbit_per_eV_per_atom": 0.55, "dimensions_of_bonding": 3, "is_polar": false, "nearest_neighbours_Å": {"Pt–Si": 2.49, "Cu–Si": 2.5, "Ba–Si": 3.35}, "neighbours": {"Ba": "8 Si (4 at 3.35 and 4 at 3.39 Å), 6 Pt (2 at 3.36 and 4 at 3.39 Å) and 2 Cu at 3.36 Å [1 more Si at 3.73 Å]", "Pt1": "4 Si at 2.50 Å, 4 Cu at 3.11 Å and 4 Ba at 3.36 Å", "Pt2": "5 Si (4 at 2.49 and 1 at 2.70 Å) and 4 Ba at 3.39 Å", "Cu": "4 Si at 2.50 Å, 4 Pt at 3.11 Å and 4 Ba at 3.36 Å", "Si1 and Si2": "4 Pt at 2.49 Å, 4 Si at 3.11 Å and 4 Ba at 3.35 Å", "Si3": "3 Pt (2 at 2.50 and 1 at 2.70 Å), 2 Cu at 2.50 Å and 4 Ba at 3.39 Å [1 more Ba at 3.73 Å]"}, "shortest_distances_of_other_pairs_Å": {"Pt–Pt": 3.88}, "lowest_mixture_of_other_formulas": [{"formula": "BaPt2Si2", "space_group": "C2/c", "share_of_atoms": 0.75, "formation_energy_eV_per_atom": -1.036, "structure_is_by_analogy": true}, {"formula": "BaCu9Si4", "space_group": "I4/mcm", "share_of_atoms": 0.123, "formation_energy_eV_per_atom": -0.218, "structure_is_from": "the Materials Project"}, {"formula": "Ba2CuSi3", "space_group": "Fddd", "share_of_atoms": 0.121, "formation_energy_eV_per_atom": -0.499, "structure_is_by_analogy": true}, {"formula": "Ba4Cu3Si20", "space_group": "Pm-3n", "share_of_atoms": 0.006, "formation_energy_eV_per_atom": -0.246, "structure_is_from": "the Materials Project"}], "energy_above_that_mixture_meV_per_atom": 142}, "notes_on_the_results": {"notes": ["DFT reaches this structure both by itself and after a learned potential has taken the relaxation's first steps. No distortion of lower symmetry was looked for, except any that an order of spins or orbitals brings, so the crystal may be unstable against one.", "No lower state came from starting with parallel spins."]}, "run_times": {"relaxation_and_ground_state": ["The learned potential PET-MAD, first guess at the structure, which DFT may not use (10 atoms): 16 s on 4 vCPUs (AMD EPYC).", "r²SCAN single point, 6 runs (10 atoms): from 12 s (192 k-points, light settings) to 22 s (432 k-points) on 4 vCPUs (AMD EPYC), summing to 1.9 min.", "r²SCAN relaxation (10 atoms, 196 k-points, 10 steps): 18 s on 16 vCPUs (AMD EPYC).", "r²SCAN relaxation, 2 runs (10 atoms): 16 s (196 k-points, 2 steps) and 16 s (72 k-points, 6 steps) on 4 vCPUs (AMD EPYC).", "r²SCAN single point with band energies (10 atoms, 256 k-points, bands at 115 k-points): 12 s on 16 vCPUs (AMD EPYC).", "r²SCAN single point with density of states (10 atoms, 147 k-points, 1,176-point k-mesh for the density of states): 12 s on 16 vCPUs (AMD EPYC).", "r²SCAN+SOC single point with density of states (10 atoms, 147 k-points, 1,176-point k-mesh for the density of states): 38 s on 16 vCPUs (AMD EPYC).", "Together these used 32 vCPU-minutes."]}}